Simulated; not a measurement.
{"formula": "Ga3BN4", "space_group": "Cm", "property": "Seebeck coefficient against doping and temperature", "of": {"carriers": "electrons"}, "method": {"name": "Boltzmann equation at a constant relaxation time, on HSE06's bands with spin–orbit coupling, as our own script fitted them to its levels and r²SCAN's", "program": "The DFT code and BoltzTraP2 26.3.1"}, "notes": ["BoltzTraP2 interpolated the bands from 260 k-points that symmetry leaves distinct, and misses further points near the edges by about 2 meV.", "Each mass is that of one parabolic band with as many electrons and the same conductivity or Seebeck coefficient.", "The values without an axis are for grains of all orientations side by side. In so low a symmetry the axes are the conductivity's principal ones, which are found anew at each doping and temperature.", "While one sign of carrier conducts, the coefficient depends on how the relaxation time changes with energy, and not on its length. The second set of values has scattering in proportion to the density of states, which in doped crystals missed measurements by more, nearly always falling short, and sometimes had the wrong sign.", "The highest power factor is sought among the dopings of 10¹⁷ to 10²¹ per cm³ that give the coefficient the carriers' own sign, and leave the Fermi level within 0.5 eV of the gap.", "Doping only moves the Fermi level in the static crystal's bands, which is crude at 10²¹ per cm³. Phonon drag and polarons are left out, and whether the crystal can be so doped or so heated isn't calculated.", "The remaining notes are on the crystal's structure and ground state.", "The gap in r²SCAN is typically 20 to 30% too narrow, by our tests."], "caution": "Some of these results are doubtful; see the notes after them.", "structure": {"cell": {"a": 11.122, "b": 3.045, "c": 5.264, "beta": 117}, "sites": [["Ga", "2a", 0, 0, 0], ["Ga", "2a", 0.2404, 0, 0.5795], ["Ga", "2a", 0.4822, 0, 0.4809], ["B", "2a", 0.7351, 0, 0.0501], ["N", "2a", 0.0517, 0, 0.3894], ["N", "2a", 0.2871, 0, 0.256], ["N", "2a", 0.5748, 0, 0.8993], ["N", "2a", 0.8011, 0, 0.8373]], "relaxed_in": "r²SCAN", "starting_structure": "an ordered model of a disordered alloy, made by putting other elements into a structure from the Materials Project or the Crystallography Open Database and relaxing it with the learned potential PET-OMat"}, "values": {"net_doping_per_cm3": [1e+18, 1e+19, 1e+20, 1e+21], "seebeck_coefficient_microvolt_per_K": {"300 K": [-337, -155, -43, null], "600 K": [-428, -236, -84, null], "900 K": [-483, -288, -119, null]}, "seebeck_coefficient_with_scattering_by_density_of_states_microvolt_per_K": {"300 K": [-287, -114, -21, null], "600 K": [-375, -186, -46, null], "900 K": [-427, -233, -70, null]}, "seebeck_coefficient_by_axis_microvolt_per_K": {"best conducting": {"300 K": [-338, -156, -44, null], "600 K": [-430, -238, -86, null], "900 K": [-486, -291, -122, null]}, "second": {"300 K": [-337, -155, -43, null], "600 K": [-428, -236, -84, null], "900 K": [-483, -288, -120, null]}, "third": {"300 K": [-336, -154, -42, null], "600 K": [-426, -234, -80, null], "900 K": [-479, -284, -114, null]}}, "conductivity_over_relaxation_time_1e18_per_ohm_m_s": {"300 K": [0.092, 0.91, 7.9, null], "600 K": [0.088, 0.86, 7.7, null], "900 K": [0.083, 0.82, 7.4, null]}, "conductivity_over_relaxation_time_by_axis_1e18_per_ohm_m_s": {"best conducting": {"300 K": [0.097, 0.96, 8.6, null], "600 K": [0.093, 0.92, 8.4, null], "900 K": [0.089, 0.88, 8.1, null]}, "second": {"300 K": [0.097, 0.95, 8.3, null], "600 K": [0.092, 0.91, 8.1, null], "900 K": [0.087, 0.86, 7.8, null]}, "third": {"300 K": [0.083, 0.81, 6.9, null], "600 K": [0.078, 0.76, 6.6, null], "900 K": [0.072, 0.71, 6.3, null]}}, "fermi_level_above_the_conduction_band_bottom_eV": {"300 K": [-0.03, 0.04, 0.24, null], "600 K": [-0.13, 0.0, 0.23, null], "900 K": [-0.24, -0.05, 0.21, null]}, "conductivity_mass_in_electron_masses": {"300 K": [0.3, 0.31, 0.36, null], "600 K": [0.32, 0.33, 0.37, null], "900 K": [0.34, 0.34, 0.38, null]}, "seebeck_mass_in_electron_masses": {"300 K": [0.29, 0.3, 0.31, null], "600 K": [0.3, 0.3, 0.32, null], "900 K": [0.31, 0.31, 0.32, null]}, "highest_power_factor_over_relaxation_time_1e10_W_per_m_K2_s": {"300 K": 2.2, "600 K": 6.0, "900 K": 11}, "doping_at_that_power_factor_per_cm3": {"300 K": 1e+19, "600 K": 4e+19, "900 K": 7e+19}, "seebeck_coefficient_at_that_power_factor_microvolt_per_K": {"300 K": -129, "600 K": -135, "900 K": -138}, "gap_of_these_bands_eV": 3.64}, "ground_state": {"method": "r²SCAN", "program": "dft", "energy_above_hull_meV_per_atom": 271, "magnetic_order": "none"}, "notes_on_the_results": {"notes": ["The bands are r²SCAN's, corrected by a fit to HSE06's own levels at 73 k-points. Near the edges the fit misses a point that is left out of it by about 2 meV, on average.", "The bands have a gap of 3.64 eV, against a gap of 2.77 eV in r²SCAN with spin–orbit coupling.", "Within 0.3 eV of their bottom, the conduction bands have minima at Γ (one valley).", "A null Seebeck coefficient at one doping is where the Fermi level would lie over 0.5 eV beyond the gap, which wasn't calculated.", "The remaining notes are on the crystal's structure and ground state.", "Another structure of this formula, one from the Materials Project in space group P-43m, lies 45 meV per atom below the crystal."], "on_the_method": {"known_error": "In our only tests with gaps over 1 eV in r²SCAN, on three oxides and TiCoSb, whose gaps reach 2.2 eV, it fell short of all 14 measured coefficients, typically by a third."}}, "run_times": {"this_property": ["r²SCAN+SOC single point with band energies, 5 runs (8 atoms, 135 k-points): from 5 s (bands at 8 k-points) to 14 s (bands at 137 k-points) on 16 vCPUs (AMD EPYC), summing to 47 s.", "Gaussian-process model of a hybrid's correction to the bands, 3 runs: 1 to 2 s each on 4 vCPUs, summing to 5 s.", "HSE06+SOC single point with band energies, 2 runs (8 atoms, 72 k-points, light settings): 64 s (bands at 20 k-points) and 74 s (bands at 28 k-points) on 16 vCPUs (AMD EPYC).", "BoltzTraP2, band interpolation and Boltzmann transport (8 atoms, 10 bands, 260 irreducible k-points): 10 s on 4 vCPUs (AMD EPYC).", "BoltzTraP2, band interpolation and search for valleys (8 atoms, 10 bands, 260 irreducible k-points): 6 s on 4 vCPUs (AMD EPYC).", "Together these used 51 vCPU-minutes."]}}